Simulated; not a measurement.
{"formula": "CsTl2InF6", "space_group": "R-3m", "property": "relaxed structure and formation energy", "method": {"name": "r²SCAN", "program": "our DFT code", "known_error": "On oxides and halides in our tests, it missed measured formation enthalpies by 0.07 eV per atom and volumes by 1% on average. Its competing phases and elements may have used any of our builds. Put on one zero, their energies agreed within 0.13 meV per atom in nine of ten, but about one magnetic run in fifty ended in another state."}, "notes": ["A learned potential took the relaxation's first steps, and DFT finished it. No distortion of lower symmetry was looked for, except any that an order of spins or orbitals brings, so the crystal may be unstable against one.", "The values with spin–orbit coupling rest on a further run, with no atom moved. All the others leave it out. In our tests on six compounds, our DFT code and VASP differed by 0.01 eV per atom on average in the coupling's effect on the formation energy.", "The hull is built from a list of measured and predicted phases of these elements, in the same method. Most of those were relaxed by a learned potential and then loosely by DFT, which in a few left the potential's cell as it was.", "Without spin–orbit coupling, which lowers free atoms of Tl, Pb, Bi and Po, the cohesive energy is too high.", "The formation energy is relative to bcc Cs, hcp Tl, tetragonal In and F₂ molecules.", "Our list of phases has no other structure of this formula, so none was compared.", "Without spin–orbit coupling, the gap in r²SCAN of a halide of Tl or Pb is typically about 10% too narrow.", "With spin–orbit coupling a gap in r²SCAN is usually too narrow, so it needn't be nearer the real one than the gap without."], "structure": {"cell": {"a": 6.25, "c": 20.644}, "sites": [["Cs", "3a", 0, 0, 0], ["Tl", "6c", 0, 0, 0.204], ["In", "3b", 0, 0, 0.5], ["F", "18h", 0.1626, 0.8374, 0.5542]], "relaxed_in": "r²SCAN", "before_relaxation": {"source": "a calculated one from the Alexandria database", "space_group": "R-3m", "cell": {"a": 6.41, "c": 20.66}, "sites": [["Cs", "3a", 0, 0, 0], ["Tl", "6c", 0, 0, 0.203], ["In", "3b", 0, 0, 0.5], ["F", "18h", 0.1606, 0.8394, 0.5554]]}}, "values": {"formation_energy_eV_per_atom": -2.522, "energy_above_hull_meV_per_atom": 14, "cohesive_energy_eV_per_atom": 3.77, "band_gap_eV": 4.95, "gap_is_direct": false, "least_direct_gap_eV": 4.99, "density_g_per_cm3": 5.5, "volume_Å3_per_atom": 23.28, "magnetic_order": "none", "formation_energy_with_spin_orbit_eV_per_atom": -2.484, "band_gap_with_spin_orbit_eV": 4.78, "least_direct_gap_with_spin_orbit_eV": 4.83, "dimensions_of_bonding": 3, "is_polar": false, "nearest_neighbours_Å": {"In–F": 2.09, "Tl–F": 2.64, "Cs–F": 2.97}, "neighbours": {"Cs": "6 F at 2.97 Å", "Tl": "9 F (3 at 2.64 and 6 at 3.14 Å)", "In": "6 F at 2.09 Å [InF₆ octahedron, angles 86 to 94°]", "F": "1 In at 2.09 Å, 3 Tl (1 at 2.64 and 2 at 3.14 Å) and 1 Cs at 2.97 Å"}, "shortest_distances_of_other_pairs_Å": {"Tl–In": 3.69, "Tl–Tl": 3.92}, "lowest_mixture_of_other_formulas": [{"formula": "Cs2TlInF6", "space_group": "Fm-3m", "share_of_atoms": 0.5, "formation_energy_eV_per_atom": -2.772, "structure_is_from": "the Materials Project"}, {"formula": "Tl2InF5", "space_group": "C2/c", "share_of_atoms": 0.4, "formation_energy_eV_per_atom": -2.404, "structure_is_by_analogy": true}, {"formula": "TlF", "space_group": "Pbcm", "share_of_atoms": 0.1, "formation_energy_eV_per_atom": -1.882, "structure_is_from": "the Materials Project"}], "energy_above_that_mixture_meV_per_atom": 14}, "notes_on_the_results": {"notes": ["Through its 9 F, Tl shares faces with 3 Tl and 3 In, and corners with 6 Tl. Through its 6 F, In shares faces with 6 Tl. That count leaves out Cs.", "No moments survive from a start with parallel spins.", "The band gap is indirect, from a point near k = (0.29, 0.33, 1.07) to the zone-boundary point k = (0, 0.5, 1). At their nearest, the two edges' k-points lie 0.29 Å⁻¹ apart. The least direct gap lies at the zone-boundary point k = (0, 0.5, 1). Here k is in the reciprocal axes of the conventional cell."]}, "run_times": {"relaxation_and_ground_state": ["The learned potential PET-MAD, first guess at the structure, which DFT may not use (10 atoms): 11 s on 4 vCPUs (AMD EPYC).", "Our DFT code, r²SCAN single point, 3 runs (10 atoms): from 5 s (25 k-points) to 17 s (50 k-points, spin-polarised) on 4 vCPUs (Intel Xeon), summing to 36 s.", "Our DFT code, r²SCAN relaxation (10 atoms, 50 k-points, 4 steps): 12 s on 4 vCPUs (Intel Xeon).", "Our DFT code, r²SCAN single point with band energies, 2 runs (10 atoms, 50 k-points): 14 s (bands at 39 k-points) and 29 s (bands at 50 k-points) on 4 vCPUs (Intel Xeon).", "Our DFT code, r²SCAN+SOC single point with band energies (10 atoms, 25 k-points, bands at 11 k-points): 17 s on 4 vCPUs (Intel Xeon).", "Our DFT code, r²SCAN+SOC single point with band energies (10 atoms, 25 k-points, with a search for the band edges over many further k-points): 4 s on 16 vCPUs (AMD EPYC).", "Together these used 9.0 vCPU-minutes."]}}